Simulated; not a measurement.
{"formula": "Ca2Rh5SnSi2", "space_group": "P4/mbm", "property": "optical response and colour of a metal", "method": {"name": "r²SCAN", "program": "dft", "known_error": "In our tests on 21 metals, its reflectance near 633 nm missed the measured one by 4 percentage points in the median, but by 19 to 28 in copper, TiN and AuAl₂, and in an earlier test by 38 in VN."}, "notes": ["The spectrum is that of independent particles, without local fields or spin–orbit coupling. The free electrons' damping isn't calculated, but taken as 0.1 eV. The transitions between bands are smeared by 0.1 eV, and their lifetimes, which would smooth peaks and dips, are left out.", "A reflectance is a flat surface's at normal incidence, and the colour is that of its mirror reflection in daylight. They and ε are means over polarisations. The film is free-standing and has that mean ε, and the sunlight is AM1.5G. The sphere is far smaller than the wavelength, and a value for a range is a mean over photon energy.", "The lowest plasmon is taken as the first energy at which ε₁ rises through zero with an ε₂ under 2, or under 5 if that zero is sharp. The strongest peak of energy loss can lie far higher. Over 8 eV ε₁ often grazes zero, so the plasmon can be many eV wide, and another zero could have counted. Its energy hasn't been tested against measurement."], "structure": {"cell": {"a": 9.884, "c": 3.379}, "sites": [["Ca", "4g", 0.1745, 0.6745, 0], ["Rh", "2c", 0, 0.5, 0.5], ["Rh", "8j", 0.0699, 0.2163, 0.5], ["Sn", "2a", 0, 0, 0], ["Si", "4g", 0.3767, 0.8767, 0]], "relaxed_in": "r²SCAN", "starting_structure": "a calculated one from the Alexandria database"}, "values": {"unscreened_plasma_energy_of_free_electrons_eV": 3.0, "least_unscreened_plasma_energy_over_polarisations_eV": 2.0, "polarisation_of_plasmon_and_onset": "along c", "lowest_plasmon_eV": 13.01, "interband_onset_eV": null, "reflectance_percent": {"450 nm": 44, "550 nm": 52, "633 nm": 56, "650 nm": 56}, "permittivity_at_633_nm": {"ε1": -2.6, "ε2": 19}, "interband_ε2": {"0.5 eV": 30, "0.75 eV": 34, "1 eV": 38, "1.25 eV": 25, "1.5 eV": 26, "2 eV": 19, "3 eV": 9.8, "5 eV": 7.7}, "plasmonic_quality_−ε1/ε2_at_633_nm": 0.13, "colour_CIELAB": {"L*": 78, "a*": 1, "b*": 9, "C*": 9}, "sunlight_absorbed_by_an_opaque_piece_percent": 45, "daylight_through_a_10_nm_film_percent": 30, "width_of_hyperbolic_range_eV": 0.0, "absorption_of_a_small_sphere_in_water_um2_per_um3": {"400 to 700 nm": 20, "700 to 1350 nm": 4.7}, "mean_interband_ε2_from_800_to_2500_nm": 30}, "ground_state": {"method": "r²SCAN", "program": "dft", "energy_above_hull_meV_per_atom": 0, "magnetic_order": "none"}, "notes_on_the_results": {"notes": ["The free electrons' plasma energy is 3.00 eV (2.0 across c and 4.4 along c). The plasmon is given for light polarised along c, where the crystal conducts best. That polarisation's ε₁ first rises through zero at 0.66 eV, but with an ε₂ of 42 that is too damped to count as a plasmon. The lowest zero that is sharp, or has little loss, is the plasmon at 13.01 eV.", "Up to 8 eV, the mean ε₂ of the transitions between bands has local peaks of 40 at 0.9 eV, 9.6 at 4.3 eV and 9.5 at 5.5 eV. For light polarised along c, the ε₂ of the transitions between bands is already over 1 at 0.3 eV, the lowest energy that is looked at, so no onset is given. A clear window, in which it stays under 1 just above the plasmon, is looked for only where the plasmon lies under 5 eV.", "At 633 nm, depending on the polarisation, it reflects 53% across c and 62% along c, a contrast of 9 points.", "Between 0.5 and 5 eV, a small sphere of it in water absorbs with its most prominent peak at 3.49 eV, where its cross-section for each volume is 38 μm² per μm³ and ε is 0.43 + 7.0i for the polarisation that absorbs most. The sphere's plasmon needs ε₁ near −3.5 and a small ε₂.", "From 0.93 eV to 1.54 eV, ε₁ is negative for one polarisation and positive for another, and that is the widest of several such stretches. But to count as hyperbolic it has to be larger in size than ε₂ in both, and no such range is 0.05 eV wide. Within that stretch it comes nearest at 1.28 eV, where ε is 13 + 25i across c and −15 + 24i along c."]}, "run_times": {"this_property": ["r²SCAN single point with independent-particle optics (20 atoms, 224 k-points, 112-point k-mesh for the optics, 298 bands, k·p interpolation between the k-points): 3.7 min on 4 vCPUs (Intel Xeon)."]}}